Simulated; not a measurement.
{"formula": "CaMg2In", "space_group": "Pmmn", "property": "optical response and colour of a metal", "method": {"name": "r²SCAN", "program": "dft", "known_error": "In our tests on 21 metals, its reflectance near 633 nm missed the measured one by 4 percentage points in the median, but by 19 to 28 in copper, TiN and AuAl₂, and in an earlier test by 38 in VN."}, "notes": ["The spectrum is that of independent particles, without local fields or spin–orbit coupling. The free electrons' damping isn't calculated, but taken as 0.1 eV. The transitions between bands are smeared by 0.1 eV, and their lifetimes, which would smooth peaks and dips, are left out.", "A reflectance is a flat surface's at normal incidence, and the colour is that of its mirror reflection in daylight. They and ε are means over polarisations. The film is free-standing and has that mean ε, and the sunlight is AM1.5G. The sphere is far smaller than the wavelength, and a value for a range is a mean over photon energy.", "The lowest plasmon is taken as the first energy at which ε₁ rises through zero with an ε₂ under 2, or under 5 if that zero is sharp. The strongest peak of energy loss can lie far higher. Over 8 eV ε₁ often grazes zero, so the plasmon can be many eV wide, and another zero could have counted. Its energy hasn't been tested against measurement."], "structure": {"origin_choice": 2, "cell": {"a": 4.897, "b": 6.227, "c": 6.94}, "sites": [["Ca", "2a", 0.25, 0.25, 0.0811], ["Mg", "4e", 0.25, 0.5009, 0.6304], ["In", "2b", 0.25, 0.75, 0.2468]], "relaxed_in": "r²SCAN", "starting_structure": "a calculated one from the Alexandria database"}, "values": {"unscreened_plasma_energy_of_free_electrons_eV": 3.75, "least_unscreened_plasma_energy_over_polarisations_eV": 3.23, "polarisation_of_plasmon_and_onset": "along c", "lowest_plasmon_eV": 10.84, "interband_onset_eV": null, "reflectance_percent": {"450 nm": 66, "550 nm": 67, "633 nm": 66, "650 nm": 66}, "permittivity_at_633_nm": {"ε1": -11, "ε2": 25}, "interband_ε2": {"0.5 eV": 33, "0.75 eV": 45, "1 eV": 43, "1.25 eV": 35, "1.5 eV": 30, "2 eV": 24, "3 eV": 9.0, "5 eV": 3.1}, "plasmonic_quality_−ε1/ε2_at_633_nm": 0.42, "colour_CIELAB": {"L*": 85, "a*": 0, "b*": 1, "C*": 1}, "sunlight_absorbed_by_an_opaque_piece_percent": 35, "daylight_through_a_10_nm_film_percent": 21, "width_of_hyperbolic_range_eV": 0.0, "absorption_of_a_small_sphere_in_water_um2_per_um3": {"400 to 700 nm": 16, "700 to 1350 nm": 4.2}, "mean_interband_ε2_from_800_to_2500_nm": 38}, "ground_state": {"method": "r²SCAN", "program": "dft", "energy_above_hull_meV_per_atom": 29, "magnetic_order": "none"}, "notes_on_the_results": {"notes": ["The free electrons' plasma energy is 3.75 eV (3.5 along a, 3.2 along b and 4.4 along c). The plasmon is given for light polarised along c, where the crystal conducts best. That polarisation's ε₁ first rises through zero at 0.64 eV, but with an ε₂ of 48 that is too damped to count as a plasmon. The lowest zero that is sharp, or has little loss, is the plasmon at 10.84 eV.", "Up to 8 eV, the mean ε₂ of the transitions between bands has a local peak of 48 at 0.8 eV. For light polarised along c, the ε₂ of the transitions between bands is already over 1 at 0.3 eV, the lowest energy that is looked at, so no onset is given. A clear window, in which it stays under 1 just above the plasmon, is looked for only where the plasmon lies under 5 eV.", "At 633 nm, depending on the polarisation, it reflects 67% along a, 68% along b and 63% along c, a contrast of 5 points.", "The absorption of a small sphere of it in water has no strong, clear peak between 0.5 and 5 eV, but rises to 159 μm² per μm³ by 5 eV. The sphere's plasmon needs ε₁ near −3.5 and a small ε₂.", "From 0.79 eV to 1.73 eV, ε₁ is negative for one polarisation and positive for another, and that is the widest of several such stretches. But to count as hyperbolic it has to be larger in size than ε₂ in both, and no such range is 0.05 eV wide. Within that stretch it comes nearest at 0.94 eV, where ε is 12 + 42i along a, 7.1 + 44i along b and −16 + 55i along c."]}, "run_times": {"this_property": ["r²SCAN single point with independent-particle optics (8 atoms, 280 k-points, 69 empty bands, k·p interpolation between the k-points): 15 min on 4 vCPUs (AMD EPYC)."]}}